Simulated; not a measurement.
{"formula": "CaY", "space_group": "P3m1", "property": "relaxed structure and formation energy", "method": {"name": "r²SCAN", "program": "dft", "known_error": "On alloys and other crystals with few anions or none in our tests, it missed measured formation enthalpies by 0.05 eV per atom and volumes by 1.5% on average. Its competing phases and elements may have used any of our builds. Put on one zero, their energies agreed within 0.13 meV per atom in nine of ten, but about one magnetic run in fifty ended in another state."}, "notes": ["A learned potential took the relaxation's first steps, and DFT finished it. No distortion of lower symmetry was looked for, except any that an order of spins or orbitals brings, so the crystal may be unstable against one.", "The hull is built from a list of measured and predicted phases of these elements, in the same method. Most of those were relaxed by a learned potential and then loosely by DFT, which in a few left the potential's cell as it was.", "In our tests the cohesive energies of 22 transition metals missed by 0.4 eV per atom on average, and a compound carries its elements' errors in proportion.", "The states at the Fermi level are averaged over about 0.1 eV.", "A label such as Ca1 counts that element's sites, in the structure's order.", "The formation energy is relative to fcc Ca and hcp Y (ferromagnetic in r²SCAN, unlike the real metal; the moments lower that metal by about 40 meV per Y atom).", "r²SCAN can give a metal moments that are too large, or that the real one lacks, and can choose the wrong order."], "caution": "Some of these results are doubtful; see the notes after them.", "structure": {"cell": {"a": 3.738, "c": 12.494}, "sites": [["Ca", "1a", 0, 0, 0], ["Ca", "1b", "1/3", "2/3", 0.2687], ["Y", "1a", 0, 0, 0.5237], ["Y", "1c", "2/3", "1/3", 0.7485]], "relaxed_in": "r²SCAN", "before_relaxation": {"source": "a calculated one from the Alexandria database", "space_group": "P3m1", "cell": {"a": 3.699, "c": 12.318}, "sites": [["Ca", "1a", 0, 0, 0], ["Ca", "1b", "1/3", "2/3", 0.2697], ["Y", "1a", 0, 0, 0.525], ["Y", "1c", "2/3", "1/3", 0.7494]]}}, "values": {"formation_energy_eV_per_atom": 0.058, "energy_above_hull_meV_per_atom": 58, "cohesive_energy_eV_per_atom": 3.04, "band_gap_eV": 0.0, "states_at_fermi_level_per_eV_per_atom": 0.59, "unenhanced_sommerfeld_coefficient_mJ_per_K2_per_mol_of_atoms": 1.39, "density_g_per_cm3": 2.83, "volume_Å3_per_atom": 37.8, "magnetic_order": "antiferromagnetic", "kind_of_order_is_decided_in_this_method": false, "net_moment_μB_per_formula_unit": 0.0, "dimensions_of_bonding": 3, "is_polar": true, "nearest_neighbours_Å": {"Y–Y": 3.54, "Ca–Ca": 3.74}, "neighbours": {"Ca1": "9 Ca (6 at 3.74 and 3 at 3.99 Å) and 3 Y at 3.81 Å [cuboctahedron]", "Ca2": "9 Ca (6 at 3.74 and 3 at 3.99 Å) and 3 Y at 3.85 Å [anticuboctahedron]", "Y1": "9 Y (3 at 3.54 and 6 at 3.74 Å) and 3 Ca at 3.85 Å [cuboctahedron]", "Y2": "9 Y (3 at 3.54 and 6 at 3.74 Å) and 3 Ca at 3.81 Å [anticuboctahedron]"}, "lowest_mixture_of_other_formulas": [{"formula": "Ca", "share_of_atoms": 0.5}, {"formula": "Y", "share_of_atoms": 0.5}], "energy_above_that_mixture_meV_per_atom": 58}, "notes_on_the_results": {"notes": ["Another structure of this formula, one from Alexandria in space group R-3m, lies 13 meV per atom below the crystal. That structure has a formation energy of 0.045 eV per atom and 37.4 Å³ per atom, and is listed with 4 atoms in its primitive cell. On its own mesh of k-points, that structure's gap is zero in r²SCAN.", "The magnetic order is undecided, since the lowest states are too close to rank with confidence."]}, "run_times": {"relaxation_and_ground_state": ["The learned potential PET-MAD, first guess at the structure, which DFT may not use (4 atoms): 14 s on 4 vCPUs (AMD EPYC).", "r²SCAN single point, 7 runs: from 14 s (4 atoms, 432 k-points, light settings) to 66 s (4 atoms, 576 k-points, spin-polarised, light settings) on 4 vCPUs (Intel Xeon), summing to 5.0 min.", "r²SCAN single point, 5 runs (spin-polarised, light settings): from 41 s (8 atoms, 216 k-points) to 3.3 min (16 atoms, 144 k-points) on 16 vCPUs (Intel Xeon), summing to 8.2 min.", "r²SCAN relaxation, 7 runs (spin-polarised): from 23 s (4 atoms, 300 k-points, 2 steps) to 2.5 min (4 atoms, 1,800 k-points, 4 steps) on 16 vCPUs (Intel Xeon), summing to 8.7 min.", "r²SCAN single point with band energies (8 atoms, 900 k-points, bands at 109 k-points, spin-polarised): 2.8 min on 16 vCPUs (Intel Xeon).", "Together these used 5.6 vCPU-hours."]}}